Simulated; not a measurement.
{"material": "amorphous In₅₉Si₂₇Ga₁₄ oxide", "family": "amorphous oxide semiconductors", "design": {"base": "In", "second": "Ga", "second_percent": 14, "third": "Si", "third_percent": 27, "fourth": null, "fourth_percent": 0}, "nominal_atomic_percent": {"Ga": 5.31, "In": 22.39, "O": 62.05, "Si": 10.25}, "method": "One cell of this glass, which learned potentials quenched from the melt and DFT then relaxed. One cell's values scatter about the glass's. Springs kept the hot anions from pairing. So fast a quench leaves more disorder than a real glass has, and the composition may really crystallise or unmix. VASP then calculated the cells in r²SCAN+rVV10 at one k-point, without spin. A cell counts as relaxed if no force is over 0.15 eV/Å. A learned potential proposes how the ions follow a strain or a field, and directions in which it slides are pinned. That can leave one cell's modulus a fifth too high. The moduli are Voigt's averages, an upper bound. Neighbours are counted within 1.32 times the cation's usual distance to its three nearest anions, and their means are over the cations. The mean bond length averages each kind of bond's median. The formation energy is from the elements' crystals and molecules, whose runs had their own cutoff and k-meshes, with no correction. The electrons' responses are plain r²SCAN's. ε∞ is from our DFT code, by perturbation theory on a 3×3×3 mesh, with the cells as VASP had relaxed them. The ions' part of κ is VASP's, with Born charges from a finite field at one k-point. The spectrum is VASP's, of independent electrons on a 3×3×3 mesh, with the empty bands raised by HSE06's shift. Tauc's line is fitted where α is 30,000 to 200,000 per cm, and no gap is given where it ends well below the cells' lowest transitions. The index is at 633 nm, from our DFT code's ε∞, with that spectrum's dispersion.", "check_against_measurements": {"summary": "Against measurements on dense films and bulk glasses of oxides and oxynitrides, this method's mean error, and its root-mean-square error in a change, were: density 1% low and 5% (45 cases); Young's modulus 18% low and 21% (29 cases); index 1% high and 3% (34 cases); dielectric constant κ 3% low and 37% (76 cases); Tauc gap 13% low and 23% (31 cases, and 1 with no value). Over amorphous materials of all sorts, they were 1% high and 2% for 50 bond lengths, and 1% high and 13% for 53 coordination numbers. No formation energy or thermal conductivity was compared. Those cases had ε∞ from VASP's finite field at one k-point, so the index and κ with our DFT code's ε∞ haven't been compared with measurements.", "properties": {"density": {"bar": "met", "least_change_taken_as_resolved": "12%"}, "Young's modulus": {"bar": "missed, with an error in a change of 21% (23% among films), against a bar of 11% and 64% for predicting no change", "least_change_taken_as_resolved": "26%"}, "refractive index": {"bar": "missed, with an error in a change of 4.1% among films, against a bar of 3.5% and 19% for predicting no change", "least_change_taken_as_resolved": "7%"}, "dielectric constant κ": {"bar": "missed, with an error in a change of 37% (45% among films), against a bar of 15% and 90% for predicting no change", "least_change_taken_as_resolved": "57%"}, "mean bond length": {"bar": "missed, with an error in a change of 2.7% among films, against a bar of 2% and 22% for predicting no change", "least_change_taken_as_resolved": "4%"}, "mean coordination number": {"bar": "missed, with an error in a change of 13% (15% among films), against a bar of 10% and 69% for predicting no change", "least_change_taken_as_resolved": "17%"}}}, "atoms_in_the_cell": {"Ga": 5, "In": 23, "O": 62, "Si": 10}, "density_g_per_cm3": 5.599, "youngs_modulus_gpa": 73.952, "mean_coordination": 5.105, "mean_bond_length_angstrom": 2.023, "formation_energy_ev_per_atom": -2.173, "static_dielectric_constant": 13.741, "refractive_index": 1.949, "bulk_modulus_gpa": 99.616, "shear_modulus_gpa": 26.867, "electronic_dielectric_constant": 3.674, "hse06_gap_between_levels_at_gamma_ev": 3.117, "failures": [], "structure_from_the_learned_potential": {"cubic_cell_side_angstrom": 10.833, "positions_angstrom": {"Ga": [[3.35, 5.359, 6.224], [9.181, 1.548, 8.8], [8.665, 0.692, 2.909], [7.721, 8.765, 5.497], [10.267, 9.812, 7.636]], "In": [[6.333, 5.335, 5.94], [4.474, 4.634, 9.495], [2.779, 10.082, 2.586], [5.443, 1.553, 1.242], [8.04, 3.969, 0.233], [3.227, 7.095, 0.338], [7.403, 6.546, 2.842], [2.735, 10.513, 7.209], [3.288, 2.103, 4.653], [1.137, 2.962, 7.078], [1.64, 8.085, 5.125], [10.017, 8.759, 3.086], [6.267, 9.544, 2.156], [0.521, 3.891, 10.012], [8.729, 9.26, 10.736], [1.446, 9.537, 10.28], [5.76, 2.145, 7.541], [3.114, 1.616, 9.886], [3.163, 4.128, 1.858], [8.697, 6.991, 7.86], [6.501, 2.998, 3.678], [5.16, 7.878, 7.755], [0.33, 0.496, 4.905]], "O": [[8.457, 7.808, 4.104], [5.842, 3.265, 5.762], [9.414, 2.685, 10.25], [4.077, 2.839, 0.373], [2.072, 4.848, 3.494], [6.772, 0.767, 2.779], [5.728, 1.16, 9.614], [9.962, 7.856, 1.011], [10.793, 2.556, 5.221], [4.504, 10.522, 1.514], [10.084, 5.553, 10.199], [1.7, 0.518, 0.705], [6.753, 3.143, 1.523], [2.721, 3.714, 5.943], [10.243, 1.155, 1.992], [4.432, 2.808, 3.095], [0.56, 5.806, 1.611], [7.76, 7.531, 9.637], [1.362, 2.268, 9.037], [4.659, 0.697, 6.561], [4.7, 5.724, 7.537], [6.84, 7.33, 6.509], [7.857, 2.496, 7.754], [9.332, 10.507, 4.372], [6.847, 5.024, 3.966], [2.215, 8.641, 1.099], [3.158, 8.103, 3.711], [1.62, 4.999, 8.409], [2.949, 10.491, 9.192], [1.218, 3.083, 1.128], [8.144, 0.072, 9.279], [6.444, 5.233, 10.299], [8.756, 4.126, 5.692], [3.97, 10.806, 4.29], [2.207, 6.764, 6.661], [4.063, 9.051, 6.3], [2.947, 5.127, 10.788], [8.559, 2.44, 3.77], [6.627, 9.807, 0.047], [6.681, 7.445, 1.129], [5.015, 7.29, 9.871], [10.415, 9.45, 9.468], [0.971, 9.521, 6.552], [6.439, 10.0, 5.18], [2.051, 7.57, 9.254], [8.709, 5.556, 1.485], [5.984, 9.678, 8.266], [4.168, 6.188, 2.133], [10.706, 7.021, 7.729], [10.268, 0.802, 7.53], [7.782, 5.112, 7.752], [4.103, 2.964, 8.419], [0.999, 9.643, 3.725], [10.232, 4.539, 3.575], [1.974, 1.19, 6.055], [1.777, 1.37, 3.16], [5.73, 7.902, 3.46], [0.35, 6.947, 3.951], [8.872, 8.887, 6.932], [8.492, 9.795, 1.943], [10.148, 3.697, 7.885], [4.426, 6.073, 4.877]], "Si": [[4.911, 10.285, 5.508], [0.65, 5.513, 3.224], [8.684, 3.847, 7.283], [9.623, 3.399, 4.517], [10.047, 6.244, 0.819], [6.518, 10.579, 9.467], [0.932, 1.582, 1.726], [1.353, 6.576, 8.134], [4.341, 7.021, 3.533], [6.506, 6.88, 10.473]]}}, "structure_relaxed_by_dft": {"cubic_cell_side_angstrom": 10.812, "positions_angstrom": {"Ga": [[3.351, 5.338, 6.22], [9.187, 1.565, 8.796], [8.631, 0.688, 2.923], [7.731, 8.766, 5.473], [10.255, 9.802, 7.619]], "In": [[6.336, 5.317, 5.923], [4.419, 4.609, 9.468], [2.766, 10.062, 2.579], [5.432, 1.553, 1.231], [8.014, 3.974, 0.215], [3.189, 7.06, 0.341], [7.404, 6.523, 2.826], [2.738, 10.49, 7.203], [3.289, 2.098, 4.649], [1.15, 2.943, 7.081], [1.644, 8.074, 5.117], [10.004, 8.747, 3.076], [6.239, 9.527, 2.165], [0.565, 3.913, 10.014], [8.689, 9.234, 10.718], [1.422, 9.506, 10.274], [5.744, 2.14, 7.528], [3.113, 1.591, 9.873], [3.147, 4.108, 1.86], [8.684, 6.984, 7.839], [6.482, 2.979, 3.667], [5.159, 7.854, 7.727], [0.316, 0.501, 4.914]], "O": [[8.459, 7.778, 4.088], [5.833, 3.248, 5.744], [9.421, 2.718, 10.246], [4.068, 2.847, 0.362], [2.071, 4.843, 3.504], [6.736, 0.769, 2.797], [5.705, 1.164, 9.594], [9.973, 7.872, 1.003], [10.779, 2.569, 5.216], [4.482, 10.51, 1.501], [10.147, 5.612, 10.137], [1.683, 0.507, 0.714], [6.765, 3.118, 1.516], [2.714, 3.698, 5.922], [10.213, 1.144, 2.003], [4.42, 2.803, 3.08], [0.579, 5.812, 1.612], [7.736, 7.505, 9.616], [1.353, 2.254, 9.047], [4.651, 0.697, 6.537], [4.711, 5.696, 7.529], [6.839, 7.315, 6.481], [7.838, 2.498, 7.755], [9.297, 10.471, 4.396], [6.849, 5.0, 3.946], [2.197, 8.614, 1.112], [3.147, 8.074, 3.69], [1.649, 4.978, 8.358], [2.938, 10.445, 9.188], [1.214, 3.082, 1.148], [8.129, 0.094, 9.293], [6.399, 5.213, 10.285], [8.741, 4.143, 5.694], [3.956, 10.782, 4.27], [2.238, 6.773, 6.652], [4.058, 9.025, 6.278], [2.873, 5.096, 10.759], [8.542, 2.431, 3.788], [6.591, 9.78, 0.047], [6.669, 7.428, 1.126], [4.979, 7.279, 9.853], [10.379, 9.427, 9.45], [0.975, 9.502, 6.543], [6.43, 9.983, 5.141], [2.012, 7.544, 9.244], [8.715, 5.565, 1.434], [5.985, 9.66, 8.234], [4.161, 6.156, 2.116], [10.688, 6.976, 7.629], [10.258, 0.818, 7.503], [7.766, 5.106, 7.764], [4.061, 2.935, 8.383], [0.994, 9.634, 3.726], [10.195, 4.543, 3.556], [1.972, 1.182, 6.05], [1.77, 1.372, 3.167], [5.723, 7.877, 3.455], [0.342, 6.939, 3.959], [8.846, 8.888, 6.934], [8.462, 9.777, 1.946], [10.14, 3.682, 7.877], [4.431, 6.046, 4.865]], "Si": [[4.904, 10.259, 5.485], [0.65, 5.509, 3.227], [8.671, 3.848, 7.286], [9.602, 3.408, 4.517], [10.062, 6.261, 0.793], [6.502, 10.561, 9.447], [0.924, 1.577, 1.737], [1.35, 6.558, 8.095], [4.336, 6.992, 3.521], [6.47, 6.862, 10.451]]}}, "run_times": ["r²SCAN response to a field in our DFT code, 4 runs (100 to 103 atoms): 27 to 29 s each on one H100."]}